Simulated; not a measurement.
{"fragment": "Cl", "formula": "Cl", "covered_by": "CH3*, 6 in the cell, or 5.2 a nm²", "face": "NiSi(111)", "about": "Part of a network of reactions for the thermal atomic layer deposition of NiSi on itself. The slab was cut from the crystal at rev-vdW-DF2's lattice (a = 5.156, b = 3.364, c = 5.600 Å), and is 8.2 Å thick, with its lowest 57% of atoms held and Ni and Si outermost. In rev-vdW-DF2 it had the lowest surface energy, by only 1 to 3%, of 39 endings of 9 low-index faces that aren't polar, each in its smallest cell, at chemical potentials midway between those of the film's equilibria with its two neighbouring solids. In rev-vdW-DF2's tests of this slab with Cl, CO and an adatom, a finer k-mesh than the energies' moved an energy of adsorption by up to 0.01 eV (0.8%), a wider cell (where the site was the same) by 0.009 eV (0.7%), and more held layers by 0.03 eV (2.3%), where the percentages are of those energies' mean size.", "method": "Plane-wave PAW DFT in our DFT code. rev-vdW-DF2 made the structures and vibrations, from starts that learned potentials proposed, and r²SCAN+rVV10, optB88-vdW and RPBE are single points on those structures. optB88-vdW is close kin to rev-vdW-DF2, so their agreement shows little. RPBE has no dispersion, so it binds large fragments too weakly, to the slab and to each other. A star marks what is adsorbed. Energies are electronic, with no zero-point energy unless they say so. PET-MAD ran with D3 dispersion. The slab is Ni42Si48, with its lowest 51 atoms held, in a cell of 1.16 nm² by 25 Å, with a dipole correction. Its k-mesh is 2×2 shifted for structures and 3×3 shifted for energies, which are extrapolated from a Gaussian smearing of 0.2 eV. Each energy had a search for lower electronic states. rev-vdW-DF2's also tested for a magnet, and the other methods have spin only where it found one. In a bond or a structure the slab's atoms are marked (s) and the layer's (l), and z is from the slab's highest atom under the layer alone. Atoms count as bonded within 1.22 times the sum of their covalent radii plus 0.1 Å, and hollows of different stacking aren't told apart. Wavenumbers are with the slab held still, so by the reduced mass the stretch of a bond to one of its atoms is too low, by up to about half where that atom is much the lighter. The layer is held still too, so the stretch of a heavy atom's bond to one of its light atoms can be several times too low. The layer's copies are spectators, and whatever the equation names is added to them. Every structure has that same count, which stay whole on the slab but are arranged anew, and its energy is taken against the layer alone, as its own search arranged it, which needn't be the lowest way. What is added can squeeze the spectators into the rest of a small cell, which can cost more than on a wide face at this coverage. Only a metal atom that is added, bare or in a complex, may bond to spectators, and not if one of its ligands is their like. Any other bond to one counts as another species, and so as another step. Whether such a layer would form, or last at a process's temperature, isn't tested here.", "the_layer_alone_in_rev-vdW-DF2": {"copies_by_their_bonds": {"C to 1 Si": 6}}, "known_errors": ["Against 9 binding energies of H, O and small molecules on Ru, Rh and Ir, derived from measurements, the mean absolute error was 0.33 eV (29% of the mean size) in rev-vdW-DF2, 0.49 (43%) in r²SCAN+rVV10, 0.33 (29%) in optB88-vdW and 0.29 (25%) in RPBE. In rev-vdW-DF2, all of them were too strong. RPBE's error is mostly that of NH₃ and two alkanes, which it binds too weakly or not at all. In rev-vdW-DF2, 7 differences between them of over 0.2 eV (0.61 on average) were 25% off, and 100% had the right sign. So rev-vdW-DF2 missed our pass mark (0.2 eV and 25%, with differences under 50% off and 85% right in sign). Trends between faces are barely tested. No measured case had a halogen, a precursor or a large ligand, or was on Mo or a compound.", "That check is of clean faces. Among spectators only two values were checked, water's binding among O on Ru and CO's barrier to burning among O on Rh (with 0.44 of a layer, against the measured 0.5), and the mean absolute error was 0.18 eV (20% of the mean size) in rev-vdW-DF2, 0.33 (37%) in r²SCAN+rVV10, 0.18 (21%) in optB88-vdW and 0.27 (30%) in RPBE. These are too few for a pass.", "A lower arrangement may exist. A fragment that is no step's reactant has seldom had such a start.", "Of 161 random states and tops on covered faces, a search twice as long from another seed found one lower by over 0.1 eV for 29 (18%), by 1.12 eV at most, and only a higher one for 25. It found one for 1 of the 2 that had none.", "In 14 random cases with no spin in the narrower cells, VASP's r²SCAN+rVV10 gave the saddles' heights over their two ends within 0.008 eV of this program's on average (1.0% of their mean size), and 0.04 eV at worst."], "search": "The learned potential PET-MAD relaxed 62 starts, and then 32 changes to the lowest. Another learned potential relaxed the lowest again. DFT relaxed 4 of the proposed structures.", "reaction": "Cl(g) → Cl*", "its_energy_eV": {"covered": {"rev-vdW-DF2": -3.1, "r²SCAN+rVV10": -3.14, "optB88-vdW": -3.09, "RPBE": -2.48, "range": "0.66 eV, 22% of their mean size (0.05 eV without RPBE)", "signs": "agree"}, "clean": {"rev-vdW-DF2": -3.84, "r²SCAN+rVV10": -3.98, "optB88-vdW": -3.82, "RPBE": -3.45}}, "rise_from_the_clean_face_eV": {"rev-vdW-DF2": 0.74, "r²SCAN+rVV10": 0.84, "optB88-vdW": 0.73, "RPBE": 0.97, "range": "0.24 eV, 29% of their mean size (0.11 eV without RPBE)", "signs": "agree"}, "in_rev-vdW-DF2": {"bonded": "Cl to 1 Ni and 1 Si", "bonded_on_the_clean_face": "Cl to 1 Si", "bonds_to_the_slab_Å": {"Cl1–Si(s)": [2.35], "Cl1–Ni(s)": [2.41]}, "bader_charge_e": -0.61, "work_function_eV": {"the_layer_alone": 4.12, "with_it": 4.3}, "wavenumbers_cm-1": "94 117 202", "to_the_nearest_spectators_Å": ["Cl1–H(l) 2.68", "Cl1–H(l) 2.75", "Cl1–H(l) 2.89"], "structure_Å": "Cl1 0.00 0.00 1.65; Si(s) 0.32 -1.15 -0.37; Ni(s) -1.04 0.72 -0.41; H(l) 2.59 0.24 2.28; H(l) 1.66 -2.12 2.19; H(l) -1.98 2.01 2.28"}, "run_times": ["a search for a fragment's layers with the learned potential PET-MAD (154 atoms): 2,962 s on 16 vCPUs (AMD EPYC).", "anneals by molecular dynamics, and relaxations with a learned potential, and not DFT (114 atoms): 121 s on one shared H100.", "relaxations with a learned potential, and not DFT, 2 runs (114 to 115 atoms): 1 to 2 s each on one shared H100.", "rev-vdW-DF2 relaxation of a slab in our DFT code, 9 runs (114 to 115 atoms): 107 to 223 s each on 16 vCPUs (AMD EPYC, Intel Xeon).", "rev-vdW-DF2 single point on a slab in our DFT code, with a search for lower electronic states, 3 runs (114 to 115 atoms): 39 to 643 s each on 16 vCPUs (AMD EPYC, Intel Xeon).", "a search for a fragment's poses with the learned potential PET-MAD (91 atoms): 114 s on 16 vCPUs (AMD EPYC).", "a search for a fragment's poses among spectators with the learned potential PET-MAD (115 atoms): 409 s on 16 vCPUs (Intel Xeon).", "r²SCAN+rVV10 single point on a slab in our DFT code, with a search for lower electronic states, 2 runs (114 to 115 atoms): 147 to 222 s each on 16 vCPUs (AMD EPYC).", "optB88-vdW single point on a slab in our DFT code, with a search for lower electronic states, 2 runs (114 to 115 atoms): 60 to 71 s each on 16 vCPUs (AMD EPYC).", "RPBE single point on a slab in our DFT code, with a search for lower electronic states, 2 runs (114 to 115 atoms): 37 to 58 s each on 16 vCPUs (AMD EPYC).", "rev-vdW-DF2 force constants of an adsorbate by finite differences in our DFT code (115 atoms): 117 s on 16 vCPUs (AMD EPYC)."]}